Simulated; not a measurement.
{"material": "amorphous Ho₀.₇Si₀.₃O₁.₄₁N₀.₁₆ on Ge", "family": "amorphous insulators on silicon, germanium and other cubic channels", "design": {"channel": "Ge", "host": "Ho", "guest": "Si", "share": 0.3, "nitrogen": 0.1}, "what": "one cell of amorphous Ho₀.₇Si₀.₃O₁.₄₁N₀.₁₆", "formula": "Ho28N6O57Si12", "method": "Quenched from the melt with the learned potential PET-MAD, which also gave the vibrations, and relaxed with its cell in r²SCAN (our DFT code). The gap with vibrations is from one snapshot, so its difference from the gap at rest is noisy. A gap is at Γ. It passes over one filled level for every 20 anions, and up to as many empty ones that are spread over fewer than ten atoms. The optical permittivity is from r²SCAN in VASP.", "check_against_measurements": {"summary": "This method failed its check, against internal photoemission from one group on 12 channels and photoemission from seven groups on silicon. Between channels, a change in the insulator's conduction edge over the channel's valence edge was 0.68 eV off (root mean square), where 0.5 was allowed and predicting no change gives 0.70. A change of insulator was 0.69 eV off for electrons, against 0.64, and 0.87 for holes, against 0.92. Without silica, both were about twice as far off as predicting no change. Against internal photoemission, the conduction edges of insulators other than silica lay 0.5 eV too low on silicon, on average, and 0.5 eV too high on germanium. Barriers for holes were 0.7 eV too high on average, and Al₂O₃'s and HfO₂'s on silicon 0.9 to 2.3 eV too high. Nine of the alloy channels weren't compared, SiGe among them. The channel's gap, which the barrier for electrons subtracts, is unchecked, as are the density, the permittivity and the bonds.", "properties": {}}, "known_limit": "Where our DFT code holds a lanthanide's 4f shell in the core, it uses pslibrary's PAW files with an added f projector. That projector was set by agreement with VASP, so a repeat in VASP isn't wholly independent.", "caveats": ["The learned potential treated Ho as Y. DFT has Ho with its 4f shell in the core, so the edges leave out any 4f levels.", "By our own rule, a cell is partly crystallised if its cations' strongest Bragg peak is over half a perfect crystal's. Glassy ones have 0.15 to 0.4 of it, and some lie between.", "The hybrid's gaps of these glasses can miss those of real films by about 2 eV either way. Silica's is 9.9 eV against a measured 8.9 (Afanas'ev and Stesmans, 2000)."], "quench_ps": 13.8, "partly_crystallised": false, "density_g_cm3": 6.851, "optical_permittivity_zz": 3.474, "gap_ev": {"r2scan": 3.824, "hse06": 4.729, "dielectric_dependent_pbe0": 5.782, "dielectric_dependent_pbe0_with_vibrations": 5.468}, "cations": {"Ho": {"anions_around": 6.429, "median_bond_angstrom": 2.314}, "Si": {"anions_around": 4.0, "median_bond_angstrom": 1.64}}, "largest_force_left_ev_angstrom": 0.041, "structure_from_learned_potential": {"lattice_angstrom": [[11.357, 0.0, 0.0], [0.0, 11.357, 0.0], [0.0, 0.0, 11.357]], "sites_fractional": [["O", 0.4948, 0.6994, 0.2659], ["O", 0.6093, 0.2871, 0.3654], ["O", 0.329, 0.2915, 0.632], ["Si", 0.0267, 0.4366, 0.0871], ["O", 0.0317, 0.5836, 0.6783], ["O", 0.8412, 0.3772, 0.6703], ["Ho", 0.3591, 0.6252, 0.4218], ["O", 0.6668, 0.8484, 0.5658], ["O", 0.8529, 0.8469, 0.7452], ["Ho", 0.1749, 0.1381, 0.3356], ["O", 0.4663, 0.9946, 0.5591], ["O", 0.5652, 0.3998, 0.6434], ["Si", 0.8926, 0.1751, 0.3496], ["Ho", 0.8493, 0.9419, 0.5678], ["O", 0.3719, 0.1622, 0.4193], ["Ho", 0.849, 0.0163, 0.8617], ["O", 0.4151, 0.2132, 0.144], ["Ho", 0.6888, 0.7777, 0.7828], ["O", 0.247, 0.526, 0.7065], ["Ho", 0.3846, 0.8504, 0.2405], ["Ho", 0.8544, 0.9289, 0.2218], ["Si", 0.2037, 0.2227, 0.6406], ["Si", 0.6262, 0.8713, 0.0169], ["N", 0.428, 0.0071, 0.0236], ["O", 0.2274, 0.088, 0.6978], ["Ho", 0.7469, 0.4345, 0.3278], ["O", 0.3434, 0.5778, 0.1001], ["O", 0.1318, 0.4838, 0.1785], ["Si", 0.4071, 0.0272, 0.4304], ["O", 0.4076, 0.4576, 0.3617], ["Ho", 0.4764, 0.0263, 0.8131], ["O", 0.4607, 0.5981, 0.6026], ["Ho", 0.1123, 0.8427, 0.4039], ["O", 0.449, 0.5721, 0.8889], ["Si", 0.1606, 0.5952, 0.6149], ["N", 0.2555, 0.84, 0.0843], ["O", 0.2836, 0.9566, 0.3965], ["Ho", 0.1025, 0.4632, 0.8349], ["Ho", 0.8419, 0.6294, 0.0858], ["O", 0.1677, 0.5493, 0.48], ["Ho", 0.8798, 0.2224, 0.0814], ["Ho", 0.4592, 0.3207, 0.484], ["Ho", 0.0537, 0.4167, 0.3536], ["Si", 0.6324, 0.3836, 0.0362], ["O", 0.9118, 0.0309, 0.0626], ["Ho", 0.711, 0.2594, 0.7627], ["N", 0.1063, 0.2896, 0.734], ["O", 0.66, 0.5502, 0.4814], ["Si", 0.3605, 0.8781, 0.9908], ["Ho", 0.857, 0.546, 0.6006], ["Ho", 0.0901, 0.9544, 0.0761], ["Ho", 0.1479, 0.9175, 0.7232], ["O", 0.2174, 0.7319, 0.6183], ["O", 0.7113, 0.5018, 0.017], ["O", 0.5338, 0.1824, 0.7403], ["O", 0.902, 0.5259, 0.4217], ["O", 0.6975, 0.2898, 0.1248], ["O", 0.4983, 0.8276, 0.7095], ["O", 0.4985, 0.9968, 0.324], ["O", 0.2239, 0.6341, 0.9154], ["O", 0.912, 0.4337, 0.1792], ["N", 0.0423, 0.3226, 0.9979], ["O", 0.2124, 0.1117, 0.0857], ["O", 0.8252, 0.8338, 0.3829], ["O", 0.9259, 0.0831, 0.4499], ["O", 0.4875, 0.7989, 0.0236], ["Ho", 0.4282, 0.3357, 0.8004], ["O", 0.9785, 0.777, 0.1289], ["O", 0.0084, 0.5562, 0.0039], ["Si", 0.5254, 0.8625, 0.5733], ["Si", 0.3281, 0.5463, 0.9612], ["O", 0.3422, 0.1847, 0.9094], ["O", 0.2851, 0.4125, 0.9378], ["O", 0.7902, 0.1198, 0.2647], ["O", 0.8701, 0.3004, 0.4161], ["O", 0.7183, 0.6123, 0.2345], ["O", 0.7, 0.7419, 0.9957], ["O", 0.5215, 0.4306, 0.1156], ["O", 0.0018, 0.2118, 0.2635], ["O", 0.8087, 0.1976, 0.9127], ["O", 0.3228, 0.8696, 0.8498], ["Ho", 0.1559, 0.6744, 0.1151], ["Ho", 0.1406, 0.1818, 0.8943], ["O", 0.5895, 0.3342, 0.9109], ["O", 0.6836, 0.6003, 0.6982], ["O", 0.6673, 0.9173, 0.146], ["N", 0.8263, 0.1027, 0.6844], ["Ho", 0.3617, 0.6867, 0.7532], ["O", 0.1315, 0.2087, 0.5152], ["Ho", 0.5532, 0.619, 0.0996], ["Ho", 0.5912, 0.1555, 0.2336], ["Si", 0.3516, 0.1306, 0.0457], ["Ho", 0.9462, 0.2289, 0.6043], ["N", 0.6466, 0.9447, 0.8906], ["O", 0.2129, 0.3152, 0.309], ["O", 0.236, 0.7263, 0.3047], ["O", 0.0637, 0.9654, 0.2715], ["Ho", 0.3361, 0.3937, 0.1921], ["O", 0.0433, 0.9011, 0.569], ["O", 0.4717, 0.7881, 0.4659], ["Si", 0.5894, 0.537, 0.6102], ["Ho", 0.66, 0.7309, 0.3786], ["O", 0.0647, 0.9986, 0.8769]]}, "structure_after_r2scan": {"lattice_angstrom": [[10.913, -0.304, -0.157], [-0.304, 11.946, -0.129], [-0.157, -0.129, 11.076]], "sites_fractional": [["O", 0.5108, 0.7052, 0.2726], ["O", 0.6005, 0.3178, 0.3692], ["O", 0.3305, 0.2716, 0.6225], ["Si", 0.0236, 0.4356, 0.0925], ["O", 0.0296, 0.5554, 0.6824], ["O", 0.847, 0.3582, 0.6839], ["Ho", 0.3506, 0.6309, 0.4171], ["O", 0.6656, 0.8426, 0.5427], ["O", 0.8547, 0.8523, 0.746], ["Ho", 0.1856, 0.1349, 0.3257], ["O", 0.4834, 0.9989, 0.555], ["O", 0.5384, 0.4169, 0.6304], ["Si", 0.8843, 0.1829, 0.3531], ["Ho", 0.8537, 0.9399, 0.5709], ["O", 0.4049, 0.1636, 0.4018], ["Ho", 0.8445, 0.0124, 0.8689], ["O", 0.4117, 0.2226, 0.1439], ["Ho", 0.6863, 0.774, 0.7757], ["O", 0.2564, 0.5192, 0.7072], ["Ho", 0.3932, 0.8463, 0.2535], ["Ho", 0.8525, 0.9643, 0.2452], ["Si", 0.2063, 0.1953, 0.6432], ["Si", 0.6363, 0.8593, 0.0197], ["N", 0.4167, 0.022, 0.0017], ["O", 0.2386, 0.0738, 0.7051], ["Ho", 0.7488, 0.4402, 0.3164], ["O", 0.3455, 0.5857, 0.1034], ["O", 0.1386, 0.4801, 0.1873], ["Si", 0.4221, 0.033, 0.4226], ["O", 0.4066, 0.4804, 0.3436], ["Ho", 0.481, 0.0143, 0.8031], ["O", 0.4663, 0.6217, 0.5946], ["Ho", 0.0845, 0.8407, 0.3907], ["O", 0.4573, 0.602, 0.897], ["Si", 0.1606, 0.5802, 0.6173], ["N", 0.2559, 0.8447, 0.09], ["O", 0.2883, 0.9716, 0.3843], ["Ho", 0.1061, 0.4435, 0.8328], ["Ho", 0.8455, 0.6457, 0.0751], ["O", 0.1723, 0.5338, 0.4795], ["Ho", 0.8717, 0.2251, 0.0909], ["Ho", 0.4264, 0.3398, 0.4633], ["Ho", 0.0597, 0.4061, 0.3579], ["Si", 0.6328, 0.3956, 0.0329], ["O", 0.9117, 0.0385, 0.0727], ["Ho", 0.711, 0.2445, 0.7709], ["N", 0.1137, 0.2695, 0.7369], ["O", 0.6657, 0.5558, 0.4776], ["Si", 0.3603, 0.8874, 0.9937], ["Ho", 0.8489, 0.5159, 0.6063], ["Ho", 0.085, 0.9438, 0.078], ["Ho", 0.1472, 0.9137, 0.731], ["O", 0.205, 0.7152, 0.624], ["O", 0.7197, 0.5076, 0.0161], ["O", 0.5249, 0.1768, 0.7549], ["O", 0.9073, 0.5112, 0.4263], ["O", 0.6911, 0.3064, 0.1266], ["O", 0.5013, 0.8349, 0.7004], ["O", 0.5164, 0.9995, 0.3167], ["O", 0.2186, 0.6321, 0.9125], ["O", 0.9155, 0.4121, 0.1916], ["N", 0.0399, 0.3256, 0.0001], ["O", 0.206, 0.1069, 0.0989], ["O", 0.8662, 0.8291, 0.381], ["O", 0.8898, 0.0743, 0.435], ["O", 0.487, 0.8161, 0.0407], ["Ho", 0.4205, 0.3255, 0.797], ["O", 0.9939, 0.775, 0.1218], ["O", 0.0033, 0.5495, 0.0145], ["Si", 0.5211, 0.866, 0.5596], ["Si", 0.3308, 0.5582, 0.9583], ["O", 0.3167, 0.2069, 0.9218], ["O", 0.2938, 0.4268, 0.9345], ["O", 0.7742, 0.1422, 0.2554], ["O", 0.873, 0.2976, 0.4291], ["O", 0.7341, 0.6116, 0.2299], ["O", 0.6938, 0.7339, 0.9807], ["O", 0.5178, 0.4424, 0.1066], ["O", 0.005, 0.2096, 0.2735], ["O", 0.8001, 0.1828, 0.9214], ["O", 0.3229, 0.8618, 0.8475], ["Ho", 0.1608, 0.6757, 0.1147], ["Ho", 0.1189, 0.1765, 0.9072], ["O", 0.5942, 0.3445, 0.9013], ["O", 0.69, 0.5984, 0.7005], ["O", 0.6937, 0.8812, 0.1548], ["N", 0.8256, 0.0952, 0.6889], ["Ho", 0.3614, 0.6929, 0.7518], ["O", 0.1273, 0.1724, 0.5158], ["Ho", 0.5542, 0.6234, 0.0998], ["Ho", 0.5738, 0.1817, 0.2502], ["Si", 0.3443, 0.1361, 0.0438], ["Ho", 0.9448, 0.2194, 0.6085], ["N", 0.6502, 0.934, 0.8951], ["O", 0.2362, 0.3142, 0.33], ["O", 0.2258, 0.7302, 0.3062], ["O", 0.0592, 0.9739, 0.2727], ["Ho", 0.3303, 0.4005, 0.1797], ["O", 0.0487, 0.9067, 0.5653], ["O", 0.4339, 0.804, 0.4595], ["Si", 0.5839, 0.5451, 0.6039], ["Ho", 0.6871, 0.7222, 0.3738], ["O", 0.06, 0.992, 0.8806]]}, "run_times": ["r²SCAN and HSE06 on the channel's crystal in our DFT code (8 atoms): 44 s on 16 vCPUs (Intel Xeon).", "melt, quench and vibrations of the glass with PET-MAD, 6 runs (103 atoms): 984 to 1,941 s each on 4 vCPUs (AMD EPYC, Intel Xeon).", "r²SCAN relaxation of the glass in our DFT code, 6 runs (103 atoms): 131 to 362 s each on 16 vCPUs (AMD EPYC, Intel Xeon).", "levels of the glass in our DFT code, once with HSE06 and twice with dielectric-dependent PBE0, 6 runs (103 atoms): 192 to 350 s each on 16 vCPUs (AMD EPYC, Intel Xeon).", "melt and quench of the insulator on the channel with PET-MAD, 10 runs (232 atoms): 513 to 1,157 s each on 16 vCPUs (AMD EPYC, Intel Xeon).", "r²SCAN relaxation of the stack in our DFT code, 10 runs (232 atoms): 349 to 1,801 s each on 16 vCPUs (AMD EPYC, Intel Xeon)."]}